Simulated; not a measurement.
{"formula": "Ba5OS4", "space_group": "I4", "property": "electronic permittivity and Born charges", "method": {"name": "HSE06 perturbation theory, with the ions held, on the structure from r²SCAN+rVV10", "program": "dft", "known_error": "In our tests of HSE06 on 19 crystals without moments, the electronic permittivity was typically 2% from the measured one, and at worst 35% too low."}, "notes": ["The indices and the reflectance, at normal incidence, hold well below the gap and above the vibrations, and the polarisability is by Clausius and Mossotti's relation. A single permittivity is a mean over directions, and the single index and the reflectance follow from the mean electronic permittivity. The principal indices are listed lowest first, and the birefringence is their spread.", "Tensors have x along a and y in the plane of a and b, and a Born tensor is that of the atom at its site's listed position, with a row for each direction of the field. An element's sites are numbered in the structure's order.", "The structure's stability wasn't tested in HSE06.", "The remaining notes are on the crystal's structure and ground state.", "The gap in r²SCAN+rVV10 is typically 20 to 30% too narrow, by our tests."], "values": {"electronic_permittivity": 4.22, "refractive_index": 2.05, "principal_refractive_indices": [2.053, 2.053, 2.056], "birefringence": 0.003, "reflectance_below_the_gap": 0.119, "electronic_polarisability_Å3_per_formula_unit": 37.6, "electronic_permittivity_tensor": [[4.21, 0, 0], [0, 4.21, 0], [0, 0, 4.23]], "born_charges_e": [{"site": "Ba1", "mean": 2.51, "tensor": [[2.58, 0.03, 0], [-0.03, 2.58, 0], [0, 0, 2.35]]}, {"site": "Ba2", "mean": 2.57, "tensor": [[2.61, -0.07, 0.04], [-0.06, 2.51, 0.09], [0.04, 0.1, 2.6]]}, {"site": "O", "mean": -2.68, "tensor": [[-2.71, 0, 0], [0, -2.71, 0], [0, 0, -2.62]]}, {"site": "S", "mean": -2.53, "tensor": [[-2.5, -0.07, 0.02], [-0.07, -2.55, 0.05], [0.02, 0.06, -2.53]]}]}, "structure": {"cell": {"a": 9.801, "c": 6.342}, "sites": [["Ba", "2a", 0, 0, 0], ["Ba", "8c", 0.0901, 0.2789, 0.4544], ["O", "2a", 0, 0, 0.4013], ["S", "8c", 0.0945, 0.3002, 0.9507]], "relaxed_in": "r²SCAN+rVV10", "starting_structure": "a calculated one from the Alexandria database"}, "ground_state": {"method": "r²SCAN+rVV10", "program": "dft", "energy_above_hull_meV_per_atom": 62, "magnetic_order": "none"}, "run_times": {"this_property": ["HSE06 single point (10 atoms, 3×3×3 k-mesh): 15 s on 16 vCPUs (AMD EPYC).", "HSE06 DFPT permittivity and Born charges with their ground state (10 atoms, 3×3×3 k-mesh, further k-points of its own for the field's response): 60 s on 32 vCPUs (AMD EPYC).", "Together these used 36 vCPU-minutes."]}}